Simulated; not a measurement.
{"formula": "C28H34N8O8S2", "space_group": "P-1", "property": "relaxed structure and formation energy", "method": {"name": "r²SCAN+rVV10", "program": "dft", "known_error": "On molecular and organic crystals with hydrogen in our tests, none with a Hubbard U, it put 14 formation energies 0.1 eV per atom below their measured enthalpies, and made volumes 5% too small, on average. Its competing phases and elements may have used any of our builds. Put on one zero, their energies agreed within 0.13 meV per atom in nine of ten, but about one magnetic run in fifty ended in another state."}, "notes": ["The hull is built from a list of measured and predicted phases of these elements, in the same method. Most of those were relaxed by a learned potential and then loosely by DFT, which in a few left the potential's cell as it was.", "The formation energy leaves out zero-point energy, which matters with so much hydrogen, and in our tests those of compounds rich in N–H bonds lay 0.06 to 0.19 eV per atom below their measured enthalpies.", "The cohesive energy is relative to free atoms, and not to free molecules.", "An organic compound can lie far above the hull and still keep, since its bonds change only over high barriers.", "The groups are judged by their atoms' distances, and leave out bonds to metals.", "A label such as C1 counts that element's sites, in the structure's order.", "The formation energy is relative to graphite, H₂ molecules, O₂ molecules, N₂ molecules and orthorhombic S₈.", "Our list of phases has no other structure of this formula, so none was compared.", "In a crystal of molecules, the gap in r²SCAN+rVV10 was typically 35 to 45% narrower than by G₀W₀ in our tests."], "values": {"formation_energy_eV_per_atom": -0.262, "energy_above_hull_meV_per_atom": 194, "cohesive_energy_eV_per_atom": 4.79, "band_gap_eV": 2.23, "gap_is_direct": true, "least_direct_gap_eV": 2.23, "density_g_per_cm3": 1.49, "volume_Å3_per_atom": 9.39, "magnetic_order": "none", "covalent_groups_of_non_metals_per_formula_unit": {"C12H10N2": 1, "CH6N3": 2, "C14H12O8S2": 1}, "dimensions_of_bonding": 0, "is_polar": false, "nearest_neighbours_Å": {"H–N": 1.01, "C–H": 1.08, "N–N": 1.26, "C–N": 1.33, "C–O": 1.35, "C–C": 1.38, "O–S": 1.47}, "neighbours": {"C1, C2, C5, C6, C7, C9, C11, C13 and C14": "1 H at 1.08 Å and 2 C at 1.38 to 1.40 Å (C–C–C 119 to 120°)", "C3": "3 N (2 at 1.33 and 1 at 1.34 Å)", "C4": "2 C at 1.40 Å and 1 N at 1.41 Å", "C8": "2 C at 1.39 and 1.40 Å (121° apart) and 1 S at 1.76 Å", "C10": "1 O at 1.35 Å and 2 C at 1.39 and 1.40 Å", "C12": "2 H at 1.10 Å (109° apart), 1 O at 1.42 Å and 1 C at 1.51 Å (O–C–C 106°)", "H1, H2, H4, H6, H9, H12, H13, H14, H15, H16 and H17": "1 C at 1.08 to 1.10 Å", "H3, H5, H7, H8 and H10": "1 N at 1.01 to 1.02 Å, facing 1 O at 1.82 to 1.99 Å (N–H···O 167 to 175°)", "H11": "1 N at 1.01 Å, facing 1 O at 2.05 Å (N–H···O 149°)", "O1, O3 and O4": "1 S at 1.47 Å", "O2": "2 C at 1.35 and 1.42 Å (117° apart)", "N1": "1 N at 1.26 Å and 1 C at 1.41 Å (N–N–C 115°)", "N2, N3 and N4": "2 H at 1.01 to 1.02 Å (117 to 119° apart) and 1 C at 1.33 to 1.34 Å", "S": "3 O at 1.47 Å and 1 C at 1.76 Å"}, "lowest_mixture_of_other_formulas": [{"formula": "C", "share_of_atoms": 0.325}, {"formula": "(NH4)2CO3·H2O", "space_group": "Pnma", "share_of_atoms": 0.319, "formation_energy_eV_per_atom": -0.855, "structure_is_from": "OQMD"}, {"formula": "(NH4)2S", "space_group": "Fm-3m", "share_of_atoms": 0.241, "formation_energy_eV_per_atom": -0.377, "structure_is_from": "OQMD"}, {"formula": "NH4CH2O2N", "space_group": "Ibam", "share_of_atoms": 0.069, "formation_energy_eV_per_atom": -0.731, "structure_is_from": "the Materials Project"}, {"formula": "(NH4)2SO4", "space_group": "Pna2_1", "share_of_atoms": 0.047, "formation_energy_eV_per_atom": -0.92, "structure_is_from": "the Materials Project"}], "energy_above_that_mixture_meV_per_atom": 194}, "structure": {"cell": {"a": 6.039, "b": 7.249, "c": 17.479, "alpha": 88.76, "beta": 98.18, "gamma": 97.16}, "sites": [["C", "2i", -0.0013, 0.263, 0.303], ["C", "2i", 0.0433, 0.6771, 0.6264], ["C", "2i", 0.0632, 0.2429, 0.0771], ["C", "2i", 0.1254, 0.4359, 0.4205], ["C", "2i", 0.127, 0.2462, 0.7309], ["C", "2i", 0.1425, 0.1994, 0.6559], ["C", "2i", 0.2081, 0.3145, 0.2785], ["C", "2i", 0.3011, 0.2162, 0.7897], ["C", "2i", 0.3363, 0.4843, 0.3965], ["C", "2i", 0.3314, 0.1235, 0.6389], ["C", "2i", 0.3767, 0.4249, 0.3253], ["C", "2i", 0.4756, 0.9846, 0.457], ["C", "2i", 0.4946, 0.9067, 0.3024], ["C", "2i", 0.4891, 0.1404, 0.7731], ["H", "2i", -0.0191, 0.306, 0.744], ["H", "2i", 0.0111, 0.2211, 0.6089], ["H", "2i", 0.0641, 0.5241, 0.0781], ["H", "2i", 0.1317, 0.8234, 0.7338], ["H", "2i", 0.1132, 0.9718, 0.0771], ["H", "2i", 0.2048, 0.7148, 0.6066], ["H", "2i", 0.2357, 0.9238, 0.9217], ["H", "2i", 0.2393, 0.6871, 0.9049], ["H", "2i", 0.2407, 0.2672, 0.2232], ["H", "2i", 0.3263, 0.4487, 0.0791], ["H", "2i", 0.3187, 0.1261, 0.0419], ["H", "2i", 0.3264, 0.8825, 0.443], ["H", "2i", 0.3473, 0.9656, 0.3145], ["H", "2i", 0.3765, 0.8822, 0.181], ["H", "2i", 0.4664, 0.5686, 0.4343], ["H", "2i", 0.4461, 0.1153, 0.4268], ["H", "2i", 0.4611, 0.5348, 0.6938], ["O", "2i", 0.0476, 0.2545, 0.8945], ["O", "2i", 0.3306, 0.0842, 0.5636], ["O", "2i", 0.3749, 0.4831, 0.8906], ["O", "2i", 0.4257, 0.1685, 0.936], ["N", "2i", 0.099, 0.5115, 0.4919], ["N", "2i", 0.1507, 0.795, 0.9114], ["N", "2i", 0.1554, 0.4179, 0.0721], ["N", "2i", 0.1889, 0.1044, 0.0732], ["S", "2i", 0.2869, 0.2849, 0.8848]], "relaxed_in": "r²SCAN+rVV10", "before_relaxation": {"source": "a measured one from the Crystallography Open Database", "space_group": "P-1", "cell": {"a": 6.101, "b": 7.311, "c": 17.905, "alpha": 91.17, "beta": 97.06, "gamma": 95.91}, "sites": [["C", "2i", 0.001, 0.2643, 0.3034], ["C", "2i", 0.0413, 0.6768, 0.6264], ["C", "2i", 0.0647, 0.25, 0.0775], ["C", "2i", 0.1228, 0.4342, 0.4197], ["C", "2i", 0.1366, 0.2459, 0.7344], ["C", "2i", 0.1534, 0.2025, 0.66], ["C", "2i", 0.2051, 0.3156, 0.2789], ["C", "2i", 0.3067, 0.2112, 0.7903], ["C", "2i", 0.3282, 0.4824, 0.3957], ["C", "2i", 0.3391, 0.1251, 0.6408], ["C", "2i", 0.3684, 0.4244, 0.325], ["C", "2i", 0.4743, 0.9876, 0.4577], ["C", "2i", 0.4907, 0.9093, 0.3038], ["C", "2i", 0.4916, 0.1341, 0.7711], ["H", "2i", 0.0102, 0.2989, 0.7475], ["H", "2i", 0.038, 0.2255, 0.6218], ["H", "2i", 0.0779, 0.5136, 0.0779], ["H", "2i", 0.1101, 0.8116, 0.7281], ["H", "2i", 0.1224, 0.995, 0.0762], ["H", "2i", 0.1811, 0.7117, 0.6097], ["H", "2i", 0.2098, 0.8943, 0.9106], ["H", "2i", 0.2269, 0.6878, 0.909], ["H", "2i", 0.2327, 0.2759, 0.2304], ["H", "2i", 0.2983, 0.4416, 0.0675], ["H", "2i", 0.3274, 0.1281, 0.0689], ["H", "2i", 0.337, 0.9031, 0.4439], ["H", "2i", 0.3641, 0.9619, 0.317], ["H", "2i", 0.3932, 0.8891, 0.1906], ["H", "2i", 0.4412, 0.555, 0.4278], ["H", "2i", 0.4549, 0.1071, 0.4342], ["H", "2i", 0.4921, 0.5406, 0.6918], ["O", "2i", 0.0523, 0.2454, 0.894], ["O", "2i", 0.3383, 0.0888, 0.5657], ["O", "2i", 0.3769, 0.4652, 0.8964], ["O", "2i", 0.4195, 0.15, 0.931], ["N", "2i", 0.0968, 0.511, 0.4922], ["N", "2i", 0.1478, 0.7808, 0.913], ["N", "2i", 0.1573, 0.4208, 0.0739], ["N", "2i", 0.1852, 0.1082, 0.0737], ["S", "2i", 0.2885, 0.2719, 0.8852]]}}, "measured": ["Measured at 200 K: a = 6.101 Å, b = 7.311 Å, c = 17.905 Å, α = 91.17°, β = 97.06° and γ = 95.91° (Journal of the American Chemical Society, 2010; COD 4103293). The relaxed volume is 4.6% smaller. In the measured cell, the relaxed fractional coordinates put every atom but H within 0.17 Å of its measured place, and every H within 0.48 Å. A measured place of H is often rough, above all where it was found with X-rays, which hardly see H and put it too near the atom that it is bonded to."], "notes_on_the_results": {"notes": ["DFT reaches this structure both by itself and after a learned potential has taken the relaxation's first steps. No distortion of lower symmetry was looked for, except any that an order of spins or orbitals brings, so the crystal may be unstable against one.", "The strongest bonds, judged by their lengths, form separate C₁₄H₁₂O₈S₂, C₁₂H₁₀N₂ and CH₆N₃ groups, and the shortest contact between those is H–O at 1.82 Å. Between atoms other than H it is O–N at 2.82 Å.", "No moments survive from a start with parallel spins.", "The band gap is direct, at the zone-boundary point k = (0.5, 0, 0). Here k is in the reciprocal axes of the conventional cell."]}, "run_times": {"relaxation_and_ground_state": ["The learned potential PET-MAD, first guess at the structure, which DFT may not use (80 atoms): 52 s on 4 vCPUs (Intel Xeon).", "r²SCAN+rVV10 single point, 2 runs (80 atoms, 12 k-points, spin-polarised): 11 to 18 s each on 16 vCPUs.", "r²SCAN+rVV10 relaxation, 4 runs (80 atoms): from 16 s (16 k-points, 3 steps) to 76 s (12 k-points, 14 steps) on 16 vCPUs, summing to 2.7 min.", "r²SCAN+rVV10 single point with band energies, 2 runs (80 atoms, 16 k-points): 16 s (bands at 22 k-points) and 69 s (bands at 60 k-points) on 16 vCPUs.", "Together these used 77 vCPU-minutes."]}}